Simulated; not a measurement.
{"formula": "TiTa2O6", "space_group": "P4_2/mnm", "property": "shifts of the vibrations at Γ with pressure", "method": {"name": "harmonic modes at Γ, from force constants by displacements in r²SCAN+U, in cells with 2% less and more volume, with the shape and atoms relaxed, in the same magnetic order", "program": "The DFT code, with our own scripts for the modes and their slopes", "known_error": "We haven't tested a magnet's slopes against measurement, but in 14 insulators without moments, half of 62 measured slopes, all under 10 cm⁻¹ per GPa, were met within 0.4."}, "notes": ["A Grüneisen parameter is −d ln ν/d ln V, and a slope is that times the frequency over the bulk modulus, both at zero pressure and 0 K.", "In our tests, two codes' Grüneisen parameters differed by up to 0.15 for lines above 170 cm⁻¹, and mostly by up to 0.4 for those from 90 to 150, and none under 90 was compared. For a line near 90 cm⁻¹ that pressure softens fast, they were −5.9 and −4.4.", "Polar modes are taken at their transverse frequencies.", "The magnetic order lowers the symmetry, and so splits some lines. Their means are given.", "The values leave out spin–orbit coupling.", "The remaining notes are on the crystal's structure and ground state.", "r²SCAN+U can choose the wrong magnetic order, or give one to a crystal that really has none.", "A U can give moments to a compound with one d electron that really has none, as it does the metal SrVO₃, and VO₂, whose ions really pair."], "structure": {"cell": {"a": 4.814, "c": 9.144}, "sites": [["Ti", "2a", 0, 0, 0], ["Ta", "4e", 0, 0, 0.3292], ["O", "4f", 0.3139, 0.3139, 0], ["O", "8j", 0.2924, 0.2924, 0.3227]], "relaxed_in": "r²SCAN+U (U = 1.4 eV on Ti)", "starting_structure": "a calculated one from the Alexandria database"}, "values": {"highest_mode_slope_cm-1_per_GPa": 2.8, "highest_mode_gruneisen_parameter": 0.67, "least_gruneisen_parameter_of_modes_from_50_cm-1": -5.4, "modes": [{"frequency_cm-1": 51, "symmetry": "Eg", "allowed_in": "Raman", "gruneisen_parameter": 2.4, "slope_cm-1_per_GPa": 0.6, "kinetic_energy_and_motion": "Ta 98%"}, {"frequency_cm-1": 116, "symmetry": "B1u", "allowed_in": "neither Raman nor infrared", "gruneisen_parameter": -1.2, "slope_cm-1_per_GPa": -0.7, "kinetic_energy_and_motion": "Ta 88%"}, {"frequency_cm-1": 133, "symmetry": "B1g", "allowed_in": "Raman", "gruneisen_parameter": -5.4, "slope_cm-1_per_GPa": -3.6, "kinetic_energy_and_motion": "O 100%"}, {"frequency_cm-1": 149, "symmetry": "Eu", "allowed_in": "infrared", "gruneisen_parameter": -0.7, "slope_cm-1_per_GPa": -0.5, "kinetic_energy_and_motion": "Ta 55%, Ti 34%"}, {"frequency_cm-1": 191, "symmetry": "Eg", "allowed_in": "Raman", "gruneisen_parameter": 0.62, "slope_cm-1_per_GPa": 0.6, "kinetic_energy_and_motion": "Ta 97%"}, {"frequency_cm-1": 202, "symmetry": "B2g", "allowed_in": "Raman", "gruneisen_parameter": 1.19, "slope_cm-1_per_GPa": 1.2, "kinetic_energy_and_motion": "Ta 83%, O 17%"}, {"frequency_cm-1": 206, "symmetry": "A1u", "allowed_in": "neither Raman nor infrared", "gruneisen_parameter": -1.24, "slope_cm-1_per_GPa": -1.3, "kinetic_energy_and_motion": "O 100%"}, {"frequency_cm-1": 212, "symmetry": "A2g", "allowed_in": "neither Raman nor infrared", "gruneisen_parameter": -1.06, "slope_cm-1_per_GPa": -1.1, "kinetic_energy_and_motion": "O 100%"}, {"frequency_cm-1": 212, "symmetry": "Eu", "allowed_in": "infrared", "gruneisen_parameter": 1.59, "slope_cm-1_per_GPa": 1.7, "kinetic_energy_and_motion": "O 43%, Ta 30%, Ti 27%"}, {"frequency_cm-1": 214, "symmetry": "A2u", "allowed_in": "infrared", "gruneisen_parameter": 0.28, "slope_cm-1_per_GPa": 0.3, "kinetic_energy_and_motion": "Ti 51%, Ta 25%, O 24%"}, {"frequency_cm-1": 228, "symmetry": "A1g", "allowed_in": "Raman", "gruneisen_parameter": 0.31, "slope_cm-1_per_GPa": 0.4, "kinetic_energy_and_motion": "Ta 98%"}, {"frequency_cm-1": 229, "symmetry": "Eg", "allowed_in": "Raman", "gruneisen_parameter": 1.29, "slope_cm-1_per_GPa": 1.5, "kinetic_energy_and_motion": "O 99%"}, {"frequency_cm-1": 232, "symmetry": "B1u", "allowed_in": "neither Raman nor infrared", "gruneisen_parameter": 0.51, "slope_cm-1_per_GPa": 0.6, "kinetic_energy_and_motion": "Ti 87%"}, {"frequency_cm-1": 263, "symmetry": "Eu", "allowed_in": "infrared", "gruneisen_parameter": 1.25, "slope_cm-1_per_GPa": 1.6, "kinetic_energy_and_motion": "Ti 56%, O 43%"}, {"frequency_cm-1": 282, "symmetry": "Eu", "allowed_in": "infrared", "gruneisen_parameter": 1.52, "slope_cm-1_per_GPa": 2.1, "kinetic_energy_and_motion": "Ti 48%, Ta 27%, O 25%"}, {"frequency_cm-1": 298, "symmetry": "Eu", "allowed_in": "infrared", "gruneisen_parameter": 0.01, "slope_cm-1_per_GPa": 0.0, "kinetic_energy_and_motion": "O 80%, Ti 15%"}, {"frequency_cm-1": 302, "symmetry": "A2u", "allowed_in": "infrared", "gruneisen_parameter": 2.28, "slope_cm-1_per_GPa": 3.5, "kinetic_energy_and_motion": "O 59%, Ti 38%"}, {"frequency_cm-1": 312, "symmetry": "B1g", "allowed_in": "Raman", "gruneisen_parameter": 0.58, "slope_cm-1_per_GPa": 0.9, "kinetic_energy_and_motion": "O 100%"}, {"frequency_cm-1": 391, "symmetry": "Eg", "allowed_in": "Raman", "gruneisen_parameter": 1.78, "slope_cm-1_per_GPa": 3.5, "kinetic_energy_and_motion": "O 97%"}, {"frequency_cm-1": 397, "symmetry": "B2u", "allowed_in": "neither Raman nor infrared", "gruneisen_parameter": -0.42, "slope_cm-1_per_GPa": -0.8, "kinetic_energy_and_motion": "O 100%"}, {"frequency_cm-1": 412, "symmetry": "B1u", "allowed_in": "neither Raman nor infrared", "gruneisen_parameter": 1.94, "slope_cm-1_per_GPa": 4.0, "kinetic_energy_and_motion": "O 91%"}, {"frequency_cm-1": 420, "symmetry": "A2g", "allowed_in": "neither Raman nor infrared", "gruneisen_parameter": -0.06, "slope_cm-1_per_GPa": -0.1, "kinetic_energy_and_motion": "O 100%"}, {"frequency_cm-1": 427, "symmetry": "A1g", "allowed_in": "Raman", "gruneisen_parameter": 1.25, "slope_cm-1_per_GPa": 2.7, "kinetic_energy_and_motion": "O 98%"}, {"frequency_cm-1": 430, "symmetry": "Eu", "allowed_in": "infrared", "gruneisen_parameter": 1.63, "slope_cm-1_per_GPa": 3.5, "kinetic_energy_and_motion": "O 90%"}, {"frequency_cm-1": 435, "symmetry": "Eg", "allowed_in": "Raman", "gruneisen_parameter": 1.25, "slope_cm-1_per_GPa": 2.7, "kinetic_energy_and_motion": "O 99%; stretches Ta–O"}, {"frequency_cm-1": 453, "symmetry": "B2g", "allowed_in": "Raman", "gruneisen_parameter": 0.4, "slope_cm-1_per_GPa": 0.9, "kinetic_energy_and_motion": "O 88%"}, {"frequency_cm-1": 488, "symmetry": "Eu", "allowed_in": "infrared", "gruneisen_parameter": 1.97, "slope_cm-1_per_GPa": 4.8, "kinetic_energy_and_motion": "O 93%; stretches Ta–O"}, {"frequency_cm-1": 513, "symmetry": "A2u", "allowed_in": "infrared", "gruneisen_parameter": 1.2, "slope_cm-1_per_GPa": 3.1, "kinetic_energy_and_motion": "O 99%; stretches Ta–O"}, {"frequency_cm-1": 554, "symmetry": "B1u", "allowed_in": "neither Raman nor infrared", "gruneisen_parameter": 0.06, "slope_cm-1_per_GPa": 0.2, "kinetic_energy_and_motion": "O 99%; stretches Ta–O"}, {"frequency_cm-1": 569, "symmetry": "Eg", "allowed_in": "Raman", "gruneisen_parameter": 1.39, "slope_cm-1_per_GPa": 4.0, "kinetic_energy_and_motion": "O 99%; stretches Ta–O"}, {"frequency_cm-1": 587, "symmetry": "Eu", "allowed_in": "infrared", "gruneisen_parameter": 1.9, "slope_cm-1_per_GPa": 5.6, "kinetic_energy_and_motion": "O 96%; stretches Ta–O"}, {"frequency_cm-1": 615, "symmetry": "A1g", "allowed_in": "Raman", "gruneisen_parameter": 1.6, "slope_cm-1_per_GPa": 5.0, "kinetic_energy_and_motion": "O 100%; stretches Ta–O"}, {"frequency_cm-1": 632, "symmetry": "B1u", "allowed_in": "neither Raman nor infrared", "gruneisen_parameter": 1.94, "slope_cm-1_per_GPa": 6.2, "kinetic_energy_and_motion": "O 97%; stretches Ta–O"}, {"frequency_cm-1": 636, "symmetry": "B2g", "allowed_in": "Raman", "gruneisen_parameter": 0.82, "slope_cm-1_per_GPa": 2.6, "kinetic_energy_and_motion": "O 97%; stretches Ta–O"}, {"frequency_cm-1": 646, "symmetry": "A1g", "allowed_in": "Raman", "gruneisen_parameter": 0.95, "slope_cm-1_per_GPa": 3.1, "kinetic_energy_and_motion": "O 99%; stretches Ta–O"}, {"frequency_cm-1": 790, "symmetry": "A2u", "allowed_in": "infrared", "gruneisen_parameter": 0.71, "slope_cm-1_per_GPa": 2.8, "kinetic_energy_and_motion": "O 99%; stretches Ta–O"}, {"frequency_cm-1": 815, "symmetry": "B2g", "allowed_in": "Raman", "gruneisen_parameter": 0.67, "slope_cm-1_per_GPa": 2.8, "kinetic_energy_and_motion": "O 99%; stretches Ta–O"}], "bulk_modulus_GPa": 199, "percent_change_of_axes_for_1_percent_of_volume": {"a": 0.35, "c": 0.3}}, "ground_state": {"method": "r²SCAN+U", "program": "dft", "energy_above_hull_meV_per_atom": 18, "magnetic_order": "antiferromagnetic"}, "notes_on_the_results": {"notes": ["A separate calculation of its harmonic spectrum, by frozen waves, found no imaginary mode at its own wavevectors."]}, "run_times": {"this_property": ["r²SCAN+U relaxation in a fixed cell, 6 runs (36 atoms, 90 k-points, spin-polarised): from 48 s (2 steps) to 1.8 min (5 steps) on 16 vCPUs (AMD EPYC), summing to 7.9 min.", "r²SCAN+U finite-difference Γ-point phonons with their ground state, 3 runs (36 atoms, 90 k-points, spin-polarised): 30 to 61 min each on 16 vCPUs (AMD EPYC), summing to 2.0 h.", "Together these used 34 vCPU-hours."]}}